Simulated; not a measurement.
{"formula": "Sr2MgPd4P3", "space_group": "P-4m2", "property": "optical response and colour of a metal", "method": {"name": "r²SCAN", "program": "dft", "known_error": "In our tests on 21 metals, its reflectance near 633 nm missed the measured one by 4 percentage points in the median, but by 19 to 28 in copper, TiN and AuAl₂, and in an earlier test by 38 in VN."}, "notes": ["The spectrum is that of independent particles, without local fields or spin–orbit coupling. The free electrons' damping isn't calculated, but taken as 0.1 eV. The transitions between bands are smeared by 0.1 eV, and their lifetimes, which would smooth peaks and dips, are left out.", "A reflectance is a flat surface's at normal incidence, and the colour is that of its mirror reflection in daylight. They and ε are means over polarisations. The film is free-standing and has that mean ε, and the sunlight is AM1.5G. The sphere is far smaller than the wavelength, and a value for a range is a mean over photon energy. The dip is the lowest clear local minimum from 390 to 750 nm, and its place is only rough.", "The lowest plasmon is taken as the first energy at which ε₁ rises through zero with an ε₂ under 2, or under 5 if that zero is sharp. The strongest peak of energy loss can lie far higher. Over 8 eV ε₁ often grazes zero, so the plasmon can be many eV wide, and another zero could have counted. Its energy hasn't been tested against measurement."], "values": {"unscreened_plasma_energy_of_free_electrons_eV": 3.8, "least_unscreened_plasma_energy_over_polarisations_eV": 3.33, "polarisation_of_plasmon_and_onset": "across c", "lowest_plasmon_eV": 14.28, "interband_onset_eV": null, "reflectance_percent": {"450 nm": 28, "550 nm": 51, "633 nm": 52, "650 nm": 51}, "permittivity_at_633_nm": {"ε1": -3.3, "ε2": 11}, "dip_in_reflectance": {"wavelength_nm": 440, "reflectance_percent": 26}, "interband_ε2": {"0.5 eV": 54, "0.75 eV": 26, "1 eV": 23, "1.25 eV": 16, "1.5 eV": 15, "2 eV": 10, "3 eV": 7.0, "5 eV": 5.3}, "plasmonic_quality_−ε1/ε2_at_633_nm": 0.31, "colour_CIELAB": {"L*": 76, "a*": -7, "b*": 22, "C*": 23}, "sunlight_absorbed_by_an_opaque_piece_percent": 47, "daylight_through_a_10_nm_film_percent": 46, "width_of_hyperbolic_range_eV": 0.0, "absorption_of_a_small_sphere_in_water_um2_per_um3": {"400 to 700 nm": 26, "700 to 1350 nm": 9.2}, "mean_interband_ε2_from_800_to_2500_nm": 24}, "structure": {"cell": {"a": 4.226, "c": 10.388}, "sites": [["Sr", "2g", 0, 0.5, 0.261], ["Mg", "1a", 0, 0, 0], ["Pd", "1c", 0.5, 0.5, 0.5], ["Pd", "1d", 0, 0, 0.5], ["Pd", "2g", 0, 0.5, 0.8583], ["P", "1b", 0.5, 0.5, 0], ["P", "2g", 0, 0.5, 0.6277]], "relaxed_in": "r²SCAN", "starting_structure": "a calculated one from the Alexandria database"}, "ground_state": {"method": "r²SCAN", "program": "dft", "energy_above_hull_meV_per_atom": 109, "magnetic_order": "none"}, "notes_on_the_results": {"notes": ["The free electrons' plasma energy is 3.80 eV (4.0 across c and 3.3 along c). The plasmon is given for light polarised across c, where the crystal conducts best. That polarisation's ε₁ first rises through zero at 1.48 eV, but with an ε₂ of 9.3 that is too damped to count as a plasmon. The lowest zero that is sharp, or has little loss, is the plasmon at 14.28 eV. By axis, the lowest plasmons are: none under 8 eV (a zero at 1.48 eV is too damped) across c and 2.79 eV along c.", "Up to 8 eV, the mean ε₂ of the transitions between bands has a local peak of 8.2 at 3.6 eV. For light polarised across c, the ε₂ of the transitions between bands is already over 1 at 0.3 eV, the lowest energy that is looked at, so no onset is given. A clear window, in which it stays under 1 just above the plasmon, is looked for only where the plasmon lies under 5 eV.", "At 633 nm, by axis, ε is 2.4 + 11i across c and −15 + 11i along c. Depending on the polarisation, it reflects 40% across c and 75% along c, a contrast of 36 points by the unrounded values.", "Between 0.5 and 5 eV, a small sphere of it in water absorbs with its most prominent peak at 2.56 eV, where its cross-section for each volume is 63 μm² per μm³ and ε is −3.3 + 2.0i for the polarisation that absorbs most. The sphere's plasmon needs ε₁ near −3.5 and a small ε₂.", "From 1.48 eV to 2.78 eV, ε₁ is negative for one polarisation and positive for another, and that is the widest of several such stretches. But to count as hyperbolic it has to be larger in size than ε₂ in both, and no such range is 0.05 eV wide. Within that stretch it comes nearest at 2.70 eV, where ε is 2.9 + 6.7i across c and −0.99 + 2.1i along c."]}, "run_times": {"this_property": ["r²SCAN single point with independent-particle optics (10 atoms, 300 k-points, 75-point k-mesh for the optics, 146 bands, k·p interpolation between the k-points): 85 s on 4 vCPUs (Intel Xeon)."]}}